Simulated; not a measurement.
{"formula": "ZnCoPu2O8", "space_group": "Cmmm", "property": "Bader charges", "method": {"name": "r²SCAN+U (U = 2.3 eV on Co and 1 eV on Pu), with Bader's analysis of the density", "program": "our DFT code", "known_error": "In our tests on over 100 crystals, our DFT code's and VASP's mean charges of an element differed by 0.01 e in the median, and by about 0.3 e at most, in perchlorates, where our DFT code's match a calculation with all the electrons."}, "notes": ["Sites are numbered by element in the order of the structure's list, and are given only where an element's atoms differ by 0.05 e or more.", "A Bader charge is not an oxidation state: in a salt it's usually smaller, and in an alloy it also counts how the atoms share the space.", "Our own script averages the atoms' charges, and gives any maximum of the density on a bond between two like atoms of a non-metal or metalloid to those atoms.", "The values leave out spin–orbit coupling.", "The remaining notes are on the crystal's structure and ground state.", "In our tests on oxides, the gap in r²SCAN with a U missed measured ones by 0.5 eV on average, and was about as often too wide as too narrow.", "r²SCAN+U can choose the wrong magnetic order, or give one to a crystal that really has none."], "caution": "The crystal's structure or ground state is in some doubt; see the notes after the results.", "structure": {"cell": {"a": 6.49, "b": 6.47, "c": 6.991}, "sites": [["Zn", "2a", 0, 0, 0], ["Co", "2d", 0, 0, 0.5], ["Pu", "4l", 0, 0.5, 0.2505], ["O", "4i", 0, 0.2987, 0], ["O", "4j", 0, 0.2993, 0.5], ["O", "8o", 0.2081, 0, 0.2531]], "relaxed_in": "r²SCAN+U (U = 2.3 eV on Co and 1 eV on Pu)", "starting_structure": "a calculated one from the Alexandria database"}, "values": {"mean_charges_e": {"Zn": 1.43, "Co": 1.49, "Pu": 2.71, "O": -1.04}, "charges_of_unlike_sites_e": {"O1": -1.11, "O2": -1.11, "O3": -0.98}, "mean_basin_volumes_Å3": {"Zn": 9.2, "Co": 9.3, "Pu": 14.0, "O": 12.5}}, "ground_state": {"method": "r²SCAN+U", "program": "our DFT code", "energy_above_hull_meV_per_atom": 166, "magnetic_order": "antiferromagnetic"}, "notes_on_the_results": {"notes": ["The remaining notes are on the crystal's structure and ground state.", "The ground state's moments on plutonium are the spins alone, without the orbital moments that spin–orbit coupling brings. The real moments on plutonium, and their order, may be quite different, or they may vanish.", "An order of the f orbitals strains the crystal by up to 0.9% and shifts atoms by up to 0.06 Å, which is averaged out in the structure that is given."]}, "run_times": {"this_property": ["Our DFT code, r²SCAN+U single point with Bader charges (24 atoms, 128 k-points, spin-polarised): 36 s on 16 vCPUs (Intel Xeon)."]}}